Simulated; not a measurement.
{"formula": "Rb3YSb2Se6", "space_group": "C2/m", "property": "orbital make-up of the electronic states", "method": {"name": "r²SCAN+rVV10, with Löwdin's projections of the states", "program": "our DFT code", "known_error": "In our tests on 61 crystals, our DFT code and VASP agreed within 0.05 eV on a centre and 1 point on a share nine times in ten, but another choice of orbitals often changes a share by 10 to 60% of itself, and typically moves a centre by 0.1 eV, or by 0.3 for an early metal's d and 0.7 for a metal's p."}, "notes": ["Our DFT code projects the states on free atoms' orbitals, made orthogonal by Löwdin's method, and our own script averages over energy, so counts and shares are approximate.", "A shell's centre is the mean energy of the middle 80% of its filled states, over all its element's atoms, and its marks are the means around their 10% and 90% points. Its count includes its share of the bonds, so a formally empty shell has one too.", "Energies are from the valence-band top, and states are counted down to −17 eV. A shell may have gaps between its marks, so its centre is a mean and needn't be a level. Weight in a distant band can pull a mark far out, and the centre too.", "The shares of the highest filled and the lowest empty state are means over any states that are degenerate with them. Those within 0.3 eV can differ, since a flatter band nearby can outweigh that state.", "The rest of the states lies in shells that aren't named, such as most elements' outer s, or in no orbital, as between the atoms. Most metals' empty p shells aren't projected on, so their neighbours' counts and shares take in part of that weight.", "The d shell of Y is wide enough to take in part of the neighbours' states, so its weight in the filled states can be too high.", "These states are calculated without spin–orbit coupling, which would split Rb 4p, Sb 5p and Se 4p.", "The remaining notes are on the crystal's structure and ground state.", "The gap in r²SCAN+rVV10 is typically 20 to 30% too narrow, by our tests."], "values": {"filled_shells": {"Rb 4p": {"electrons_per_atom": 6.0, "centre_eV": -11.06, "lower_mark_eV": -11.4, "upper_mark_eV": -10.9}, "Y 4d": {"electrons_per_atom": 1.7, "centre_eV": null, "lower_mark_eV": null, "upper_mark_eV": -0.6}, "Sb 5s": {"electrons_per_atom": 2.0, "centre_eV": -7.86, "lower_mark_eV": -11.9, "upper_mark_eV": -0.4}, "Sb 5p": {"electrons_per_atom": 2.3, "centre_eV": null, "lower_mark_eV": null, "upper_mark_eV": -2.5}, "Se 4p": {"electrons_per_atom": 4.8, "centre_eV": -2.02, "lower_mark_eV": -4.1, "upper_mark_eV": -0.8}}, "shares_within_0.3_eV_of_the_valence_band_top_percent": {"Se 4p": 75, "Sb 5s": 17, "Y 4d": 3, "Sb 5p": 1, "the rest": 4}, "shares_within_0.3_eV_of_the_conduction_band_bottom_percent": {"Sb 5p": 56, "Se 4p": 22, "Y 4d": 1, "the rest": 21}, "shares_of_the_highest_filled_state_percent": {"Se 4p": 79, "Sb 5s": 18, "the rest": 3}, "shares_of_the_lowest_empty_state_percent": {"Sb 5p": 55, "Se 4p": 20, "the rest": 25}}, "structure": {"cell": {"a": 7.306, "b": 12.653, "c": 8.251, "beta": 107.16}, "sites": [["Rb", "2a", 0, 0, 0], ["Rb", "4g", 0, 0.3319, 0], ["Y", "2d", 0, 0.5, 0.5], ["Sb", "4h", 0, 0.1665, 0.5], ["Se", "4i", 0.2345, 0, 0.6988], ["Se", "8j", 0.232, 0.3341, 0.6983]], "relaxed_in": "r²SCAN+rVV10", "starting_structure": "a calculated one from the Alexandria database"}, "ground_state": {"method": "r²SCAN+rVV10", "program": "our DFT code", "energy_above_hull_meV_per_atom": 27, "magnetic_order": "none"}, "notes_on_the_results": {"notes": ["Part of Y 4d lies far down, among the s bands, which pull its lower mark down to −11.9 eV, and can pull its centre too, which comes out at −3.06 eV, so neither is given as a value.", "Part of Sb 5p lies far down, among the s bands, which pull its lower mark down to −10.3 eV, and can pull its centre too, which comes out at −3.93 eV, so neither is given as a value.", "The highest energy at which Rb 4p holds most of the states is −10.69 eV, and the next band begins 1.40 eV above that."]}, "run_times": {"this_property": ["Our DFT code, r²SCAN+rVV10 single point with density of states (12 atoms, 4×4×4 k-mesh, 567-point k-mesh for the density of states): 67 s on 16 vCPUs (Intel Xeon)."]}}